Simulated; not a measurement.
{"formula": "Sc4PdCu2Al", "space_group": "R-3m", "property": "relaxed structure and formation energy", "method": {"name": "r²SCAN", "program": "dft", "known_error": "On alloys and other crystals with few anions or none in our tests, it missed measured formation enthalpies by 0.05 eV per atom and volumes by 1.5% on average. Its competing phases and elements may have used any of our builds. Put on one zero, their energies agreed within 0.13 meV per atom in nine of ten, but about one magnetic run in fifty ended in another state."}, "notes": ["A learned potential took the relaxation's first steps, and DFT finished it. No distortion of lower symmetry was looked for, except any that an order of spins or orbitals brings, so the crystal may be unstable against one.", "The hull is built from a list of measured and predicted phases of these elements, in the same method. Most of those were relaxed by a learned potential and then loosely by DFT, which in a few left the potential's cell as it was.", "In our tests the cohesive energies of 22 transition metals missed by 0.4 eV per atom on average, and a compound carries its elements' errors in proportion.", "The states at the Fermi level are averaged over about 0.1 eV.", "A label such as Sc1 counts that element's sites, in the structure's order.", "The formation energy is relative to hcp Sc (ferromagnetic in r²SCAN, unlike the real metal; the moments lower that metal by about 40 meV per Sc atom), fcc Pd (ferromagnetic in r²SCAN, unlike the real metal; the moments lower that metal by about 10 meV per Pd atom), fcc Cu and fcc Al.", "Our list of phases has no other structure of this formula, so none was compared."], "structure": {"cell": {"a": 4.648, "c": 22.915}, "sites": [["Sc", "6c", 0, 0, 0.1209], ["Sc", "6c", 0, 0, 0.3726], ["Pd", "3a", 0, 0, 0], ["Cu", "6c", 0, 0, 0.2409], ["Al", "3b", 0, 0, 0.5]], "relaxed_in": "r²SCAN", "before_relaxation": {"source": "a calculated one from the Alexandria database", "space_group": "R-3m", "cell": {"a": 4.675, "c": 23.059}, "sites": [["Sc", "6c", 0, 0, 0.1212], ["Sc", "6c", 0, 0, 0.3729], ["Pd", "3a", 0, 0, 0], ["Cu", "6c", 0, 0, 0.241], ["Al", "3b", 0, 0, 0.5]]}}, "values": {"formation_energy_eV_per_atom": -0.485, "energy_above_hull_meV_per_atom": 15, "cohesive_energy_eV_per_atom": 4.43, "band_gap_eV": 0.0, "states_at_fermi_level_per_eV_per_atom": 0.7, "unenhanced_sommerfeld_coefficient_mJ_per_K2_per_mol_of_atoms": 1.64, "density_g_per_cm3": 5.12, "volume_Å3_per_atom": 17.87, "magnetic_order": "none", "dimensions_of_bonding": 3, "is_polar": false, "nearest_neighbours_Å": {"Sc–Cu": 2.75, "Sc–Pd": 2.77, "Sc–Al": 2.88}, "neighbours": {"Sc1": "4 Cu (1 at 2.75 and 3 at 2.76 Å), 1 Pd at 2.77 Å, 3 Al at 2.88 Å and 6 Sc (3 at 3.27 and 3 at 3.40 Å)", "Sc2": "3 Pd at 2.83 Å, 1 Al at 2.92 Å, 4 Cu (3 at 2.95 and 1 at 3.02 Å) and 6 Sc (3 at 3.23 and 3 at 3.27 Å)", "Pd": "8 Sc (2 at 2.77 and 6 at 2.83 Å) [cube]", "Cu": "8 Sc at 2.75 to 3.02 Å and 3 Al at 3.18 Å", "Al": "8 Sc (6 at 2.88 and 2 at 2.92 Å) and 6 Cu at 3.18 Å"}, "shortest_distances_of_other_pairs_Å": {"Pd–Cu": 3.42}, "lowest_mixture_of_other_formulas": [{"formula": "Sc2Pd", "space_group": "Fd-3m", "share_of_atoms": 0.375, "formation_energy_eV_per_atom": -0.662, "structure_is_from": "the Materials Project"}, {"formula": "ScCuAl", "space_group": "P-62m", "share_of_atoms": 0.375, "formation_energy_eV_per_atom": -0.493, "structure_is_by_analogy": true}, {"formula": "ScCu", "space_group": "Pm-3m", "share_of_atoms": 0.25, "formation_energy_eV_per_atom": -0.27, "structure_is_from": "the Materials Project"}], "energy_above_that_mixture_meV_per_atom": 15}, "notes_on_the_results": {"notes": ["No lower state came from starting with parallel or opposed spins."]}, "run_times": {"relaxation_and_ground_state": ["The learned potential PET-MAD, first guess at the structure, which DFT may not use (8 atoms): 13 s on 4 vCPUs (AMD EPYC).", "r²SCAN single point, 11 runs: from 8 s (8 atoms, 64 k-points, spin-polarised) to 25 s (16 atoms, 128 k-points, spin-polarised, light settings) on 4 vCPUs (AMD EPYC), summing to 2.7 min.", "r²SCAN relaxation (8 atoms, 256 k-points, 5 steps): 19 s on 4 vCPUs (AMD EPYC).", "r²SCAN single point with band energies (8 atoms, 338 k-points, bands at 154 k-points): 20 s on 4 vCPUs (AMD EPYC).", "Together these used 14 vCPU-minutes."]}}